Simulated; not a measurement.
{"formula": "Na5TaO5", "space_group": "C2/c", "property": "dielectric response", "method": {"name": "r²SCAN perturbation theory, at 0 K", "program": "our DFT code", "known_error": "In our tests against measurements, in r²SCAN, electronic permittivities under 5, in transition metals' compounds, were typically 10% off (4 crystals), and static ones under 20 were 4% off (85, mostly measured at room temperature)."}, "notes": ["The indices and the reflectance, at normal incidence, hold well below the gap and above the vibrations, and the polarisability is by Clausius and Mossotti's relation. A single permittivity is a mean over directions, and the single index and the reflectance follow from the mean electronic permittivity. The principal indices are listed lowest first, and the birefringence is their spread.", "Tensors have x along a and y in the plane of a and b, and a Born tensor is that of the atom at its site's listed position, with a row for each direction of the field. An element's sites are numbered in the structure's order.", "The listed frequencies are harmonic, at Γ and transverse, with each degenerate set given once. Stability away from Γ wasn't calculated.", "The values leave out spin–orbit coupling.", "The remaining notes are on the crystal's structure and ground state.", "In a wide-gap oxide of Ti, V, Nb, Ta, Mo or W, the gap in r²SCAN is typically 0 to 15% below the measured edge of absorption, by our tests."], "values": {"static_permittivity": 7.01, "electronic_permittivity": 2.76, "ionic_permittivity": 4.25, "refractive_index": 1.66, "principal_refractive_indices": [1.623, 1.653, 1.707], "birefringence": 0.084, "reflectance_below_the_gap": 0.062, "electronic_polarisability_Å3_per_formula_unit": 13.5, "static_permittivity_tensor": [[7.64, 0, 1.24], [0, 6.3, 0], [1.24, 0, 7.09]], "electronic_permittivity_tensor": [[2.8, 0, 0.09], [0, 2.63, 0], [0.09, 0, 2.85]], "born_charges_e": [{"site": "Na1", "mean": 1.0, "tensor": [[1.23, 0, -0.01], [0, 0.98, 0], [-0.04, 0, 0.79]]}, {"site": "Na2", "mean": 1.0, "tensor": [[0.87, -0.16, -0.05], [-0.18, 1.06, 0], [-0.03, -0.07, 1.09]]}, {"site": "Na3", "mean": 1.06, "tensor": [[1.08, -0.13, 0.05], [-0.13, 1.04, -0.09], [0.06, -0.04, 1.05]]}, {"site": "Ta", "mean": 4.15, "tensor": [[4.61, 0, 0.84], [0, 3.0, 0], [0.79, 0, 4.84]]}, {"site": "O1", "mean": -1.69, "tensor": [[-1.05, 0, -0.15], [0, -2.87, 0], [-0.15, 0, -1.14]]}, {"site": "O2", "mean": -1.83, "tensor": [[-2.02, 0.52, 0.61], [0.54, -1.34, -0.46], [0.62, -0.58, -2.12]]}, {"site": "O3", "mean": -1.97, "tensor": [[-2.32, 0.12, -0.94], [0.09, -1.31, 0.05], [-0.96, 0.13, -2.27]]}], "infrared_active_frequencies_cm-1": [124, 128, 132, 150, 155, 167, 188, 193, 214, 214, 224, 227, 239, 264, 264, 278, 282, 305, 310, 331, 346, 359, 391, 408, 489, 489, 541, 603, 656, 761], "permittivity_that_each_adds": [0.0, 0.02, 0.2, 0.25, 0.31, 0.24, 0.13, 0.05, 0.05, 0.02, 0.01, 0.04, 0.09, 0.08, 0.21, 0.0, 0.02, 0.0, 0.22, 0.05, 0.31, 0.73, 0.37, 0.13, 0.24, 0.01, 0.0, 0.27, 0.17, 0.0], "other_optical_frequencies_cm-1": [82, 88, 95, 117, 124, 144, 153, 174, 180, 192, 203, 218, 220, 227, 245, 245, 269, 272, 278, 278, 302, 308, 344, 370, 374, 408, 443, 472, 520, 541, 644, 678, 764], "highest_polar_longitudinal_frequency_cm-1": 764}, "structure": {"cell": {"a": 6.264, "b": 10.199, "c": 9.984, "beta": 106.72}, "sites": [["Na", "4e", 0, 0.1699, 0.25], ["Na", "8f", 0.166, 0.3413, 0.0786], ["Na", "8f", 0.1705, 0.1147, 0.5492], ["Ta", "4e", 0, 0.5922, 0.25], ["O", "4e", 0, 0.4067, 0.25], ["O", "8f", 0.1318, 0.3286, 0.6182], ["O", "8f", 0.2033, 0.1068, 0.1047]], "relaxed_in": "r²SCAN", "starting_structure": "a calculated one from the Materials Project"}, "ground_state": {"method": "r²SCAN", "program": "our DFT code", "energy_above_hull_meV_per_atom": 0, "magnetic_order": "none"}, "notes_on_the_results": {"notes": ["Of the 4.25 that the ions add to the mean permittivity, 0.73 comes from the vibration at 359 cm⁻¹ (kinetic energy 67% O, 18% Na and 15% Ta) and 0.37 from that at 391 cm⁻¹ (82% O and 13% Na). The lowest vibration that adds 0.1 or more is at 132 cm⁻¹ (52% Na and 46% O), and adds 0.20. The polar vibrations' mean frequency, weighted by what each adds and taken over inverse squares, is 238 cm⁻¹.", "The lowest optical vibration's kinetic energy is 57% Ta, 24% O and 19% Na, and the highest one's 100% O.", "The structure's symmetry forbids piezoelectricity.", "The remaining notes are on the crystal's structure and ground state.", "An estimate puts this formula's other structure higher. It rests on a stored DFT result in ABINIT's r²SCAN, shifted by a fit to the scale of our DFT code's r²SCAN. Only the shift depends on a structure that a learned potential relaxed."]}, "run_times": {"this_property": ["Our DFT code, r²SCAN DFPT Γ-point phonons, permittivity and Born charges with their ground state (22 atoms, 45 k-points, further k-points of its own for the field's response): 58 s on 16 vCPUs (AMD EPYC)."]}}